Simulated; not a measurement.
{"title": "On fluorinated α-Al₂O₃(0001), with 15.3 F per nm², Si(CH₃)₄ hands one CH₃ to one Al atom, and leaves with one of the surface's halogen atoms", "sort": "barrier of a ligand exchange", "process": "A model of a step in thermal atomic layer etching. Materials and reagents are varied systematically, so this pair needn't be a known or workable etch.", "equation": "F* + Si(CH₃)₄ → CH₃* + SiF(CH₃)₃", "notation": "A star marks what is bound to the surface. Each gas is the one written molecule, though some would condense or form dimers, as those of Al and Ga do strongly.", "surface": "fluorinated α-Al₂O₃(0001), with 15.3 F per nm². The reacting atom is one of the top Al atoms, chosen for its bonds to F. It starts with 3 O and 3 F as neighbours, of which no F is terminal. Only paths that hand the ligand to that atom were searched.", "series": [{"series": "On fluorides and fluorinated surfaces, Si(CH₃)₄ hands one CH₃ to a metal atom, and leaves with one of the surface's halogen atoms", "what_changes": "the surface", "here": "fluorinated α-Al₂O₃(0001), with 15.3 F per nm²"}, {"series": "On surfaces of Al₂O₃ that end in a halide, Si(CH₃)₄ hands one CH₃ to a metal atom, and leaves with one of the surface's halogen atoms", "what_changes": "the face or the site", "here": "fluorinated α-Al₂O₃(0001), with 15.3 F per nm²"}, {"series": "On fluorinated α-Al₂O₃(0001), with 15.3 F per nm², a reagent hands one CH₃ to one Al atom, and leaves with one of the surface's halogen atoms", "what_changes": "the reagent", "here": "Si(CH₃)₄"}, {"series": "On fluorinated α-Al₂O₃(0001), with 15.3 F per nm², Si(CH₃)₃L hands one L to one Al atom, and leaves with one of the surface's halogen atoms", "what_changes": "the ligand L", "here": "CH₃"}, {"series": "On fluorinated α-Al₂O₃(0001), with 15.3 F per nm², SiL₄ hands one L to one Al atom, and leaves with one of the surface's halogen atoms", "what_changes": "the ligand L", "here": "CH₃"}], "method": {"slab": "The slab was cut from the bulk crystal, with 4 Al–O₃–Al layers, of which the lowest is held. Each outer Al and its three O were replaced by three F. Its back has the same ending, which is held too. For this record DFT relaxed all but the 28 held atoms of the slab's 126 (Al₄₂O₄₂F₄₂), in a periodic cell of 12.58 by 12.58 Å at 120° (1.37 nm²) that is 25 Å high.", "dft": "Plane-wave PAW DFT, with a cutoff of 570 eV (around which the plane waves fade out), the Γ point alone, Gaussian smearing of 0.02 eV and a dipole correction. Each gas is one molecule in a box, at the same cutoff. Structures were converged on r²SCAN+rVV10's own forces, to 0.03 eV/Å unless a doubt says otherwise, by our optimiser, in which a learned potential only chooses the next point. Each energy is then a single point with a search for lower electronic states, magnetic ones included. The values in HSE06-D3(BJ), rev-vdW-DF2, RPBE and ωB97M-V are such single points on r²SCAN+rVV10's structures, and not those methods' own minima or saddles. RPBE has no dispersion term, so can put a state that dispersion binds, as it does a large adsorbed molecule, far too high.", "search": "Paths were searched with the potential PET-MAD (PET-MAD-S 1.6, learned from r²SCAN without spin), with D3(BJ) added. From 64 choices of reacting atoms it relaxed 207 poses with the bonds half made, tried to climb from 37 of them to saddles, and drove the bonds from 20 other starts, and found 40 paths, repeats included. The choices were of these sorts: Si goes to a bridging F of the same Al atom; Si goes to a bridging F that isn't bonded to that Al atom. 3 of the lowest paths were then tried in DFT. The record gives one that runs downhill from the gas if there is one, and otherwise the lowest, preferring those without side reactions. Each saddle has a negative curvature in DFT, and was followed down on both sides. A lower path, or another reaction altogether, may exist. Any barrier between the gas and the path's start wasn't searched for in DFT. Where a path's products lie above its saddle, it was ranked mostly by their energy in the potential. The potential also searched for deeper bound states, from about 30 starts in which the ligand had already passed. By the potential, none was deep enough for its rise to the products to exceed the path's largest.", "zero_point_terms": "They are harmonic, from the vibrations of 16 atoms at and around the reacting bonds, with all the others held. None is given for a value whose free molecule isn't wholly among those atoms.", "warnings": "The optimiser's points go through the program's interface for dynamics, which can warn of a trajectory's energy whenever the search jumps to an unrelated structure. A real change of electronic state at a given structure shows against its single point, and is then listed as a doubt."}, "known_errors": ["This sort missed our check against the temperatures at which chlorosilanes begin to exchange Cl for F on fluoride powders, which tests only an order. Over 14 cases, the path's highest point over the free reagent in r²SCAN+rVV10 put 16 of 22 like pairs (73%) in the measured order, where the mark was 75% and chance gives 50%. No other reagent or sort of surface was tested. Si(CH₃)₄, which doesn't react, lay above SiCl₄ on 5 of the 5 fluorides that have both values, where the mark was 5 of 6. No single step's measured barrier was found.", "A search with twice the effort and another seed led DFT to a highest saddle or a product over 0.1 eV lower in 8 of 28 repeated cases (by up to 1.19 eV), and to another sort of outcome in 3. On bare oxides alone, it found a lower one in 4 of 7. A finer k-mesh changed 14 cases' energies by 0.003 eV on average (0.4% of their mean size), and by at most 0.01.", "Molecules and crystals passed our check of the changes between like cases, against measured or tabulated enthalpies, which include the vibrations that these energies lack. r²SCAN+rVV10's mean errors, with their shares of the enthalpies' mean size, were 0.17 eV (5%) for 19 sublimations of halides, 0.10 eV (9%) for 13 gaseous dimers and adducts, 0.31 eV (33%) for 9 gas reactions that each exchange two to four F for Cl (half of it from InF₃ alone) and 0.33 eV (35%) for 4 reactions that form gaseous acetylacetonates. In the first two groups its values mostly lie above the enthalpies. On r²SCAN+rVV10's structures the four shares were 4, 8, 50 and 52% in HSE06-D3(BJ); 11, 10, 39 and 46% in rev-vdW-DF2; 43, 42, 41 and 53% in RPBE; 4, 5, 35 and 24% in ωB97M-V.", "Energies are electronic ones, extrapolated to no smearing, with no zero-point, thermal or entropy terms and no spin–orbit coupling. They hold for this slab and coverage, and the slab's size wasn't varied for this case."], "doubts": ["Its metal atoms are sixfold, under a closed layer of bridging F, so it's probably far less reactive than a rough fluorinated surface.", "Some of these results are doubtful; see the notes after them."], "reacting_bonds": {"site_and_mechanism": "Si goes to a bridging F of the same Al atom", "bonds_to_form": ["C140–Al104", "Si127–F120"], "bonds_to_break": ["Si127–C140"], "bonds_free_to_break_or_stay": ["F120–Al104"]}, "outcome": "One saddle was found on the path.", "values": [{"quantity": "barrier", "definition": "The energy of the saddle less that of the path's start.", "eV": {"r²SCAN+rVV10": 3.42, "HSE06-D3(BJ)": 3.5, "rev-vdW-DF2": 3.1, "RPBE": 3.14, "ωB97M-V": 3.32}, "agreement": "The slab's 4 methods with dispersion span 0.40 eV, or 12% of r²SCAN+rVV10's value.", "zero_point_term_to_add_eV": {"r²SCAN+rVV10": -0.05}}, {"quantity": "saddle's energy from the gas", "definition": "The energy of the saddle less that of the reactants apart. It's negative where the saddle lies below the gas's level.", "eV": {"r²SCAN+rVV10": 3.15, "HSE06-D3(BJ)": 3.13, "rev-vdW-DF2": 2.86, "RPBE": 3.3, "ωB97M-V": 3.02}, "agreement": "The slab's 4 methods with dispersion agree on the sign, and span 0.29 eV, or 9% of r²SCAN+rVV10's value. RPBE, without dispersion, has the same sign as r²SCAN+rVV10."}, {"quantity": "reverse barrier", "definition": "The energy of the saddle less that of the path's end.", "eV": {"r²SCAN+rVV10": 1.31, "HSE06-D3(BJ)": 1.41, "rev-vdW-DF2": 1.31, "RPBE": 1.6, "ωB97M-V": 1.34}, "agreement": "The slab's 4 methods with dispersion span 0.10 eV, or 8% of r²SCAN+rVV10's value.", "zero_point_term_to_add_eV": {"r²SCAN+rVV10": -0.02}}, {"quantity": "largest rise", "definition": "Each method's own largest rise from one state to a later one, between the reactants and the products, among the states that it calculated. In r²SCAN+rVV10 it's from the path's start to the saddle.", "eV": {"r²SCAN+rVV10": 3.42, "HSE06-D3(BJ)": 3.5, "rev-vdW-DF2": 3.1, "RPBE": 3.3, "ωB97M-V": 3.32}, "agreement": "The slab's 4 methods with dispersion span 0.40 eV, or 12% of r²SCAN+rVV10's value.", "zero_point_term_to_add_eV": {"r²SCAN+rVV10": -0.05}}, {"quantity": "adsorption energy", "definition": "The energy of the path's start less that of the reactants apart. It's negative where the gas binds, before it reacts. Only places near the reacting sites were searched.", "eV": {"r²SCAN+rVV10": -0.27, "HSE06-D3(BJ)": -0.37, "rev-vdW-DF2": -0.24, "RPBE": 0.16, "ωB97M-V": -0.3}, "agreement": "The slab's 4 methods with dispersion agree on the sign, and span 0.13 eV, or 48% of r²SCAN+rVV10's value. RPBE, without dispersion, has the opposite sign to r²SCAN+rVV10."}, {"quantity": "reaction energy", "definition": "The energy of the products apart less that of the reactants apart. It's negative where the step releases energy. The surface after was relaxed from this path's end, and may not be in its lowest form.", "eV": {"r²SCAN+rVV10": 2.66, "HSE06-D3(BJ)": 2.58, "rev-vdW-DF2": 2.27, "RPBE": 1.74, "ωB97M-V": 2.52}, "agreement": "The slab's 4 methods with dispersion agree on the sign, and span 0.39 eV, or 15% of r²SCAN+rVV10's value. RPBE, without dispersion, has the same sign as r²SCAN+rVV10."}, {"quantity": "reaction energy before anything leaves", "definition": "The energy of the path's end less that of the reactants apart.", "eV": {"r²SCAN+rVV10": 1.84, "HSE06-D3(BJ)": 1.72, "rev-vdW-DF2": 1.55, "RPBE": 1.7, "ωB97M-V": 1.68}, "agreement": "The slab's 4 methods with dispersion agree on the sign, and span 0.29 eV, or 16% of r²SCAN+rVV10's value. RPBE, without dispersion, has the same sign as r²SCAN+rVV10."}, {"quantity": "desorption energy of what leaves", "definition": "The energy of the products apart less that of the path's end. It includes the surface's relaxation afterwards, and no barrier to it was searched for.", "eV": {"r²SCAN+rVV10": 0.82, "HSE06-D3(BJ)": 0.86, "rev-vdW-DF2": 0.72, "RPBE": 0.04, "ωB97M-V": 0.84}, "agreement": "The slab's 4 methods with dispersion agree on the sign, and span 0.14 eV, or 17% of r²SCAN+rVV10's value. RPBE, without dispersion, has the same sign as r²SCAN+rVV10."}, {"quantity": "reaction energy once the surface has settled", "definition": "The same equation's energy, with the surface after in the lowest form that a separate search found for the ligand on that atom. It was relaxed by DFT, at a cutoff of 570 eV throughout, and no path to it was calculated. This record's doubts don't cover that form.", "eV": {"r²SCAN+rVV10": 1.32, "rev-vdW-DF2": 1.27, "RPBE": 1.45, "HSE06-D3(BJ)": 1.24, "ωB97M-V": 1.27}, "agreement": "The slab's 4 methods with dispersion agree on the sign, and span 0.08 eV, or 6% of r²SCAN+rVV10's value. RPBE, without dispersion, has the same sign as r²SCAN+rVV10."}], "rate_constants": {"about": "log₁₀ of rates in s⁻¹ over one saddle at one site, by harmonic transition-state theory. Each takes its method's energies, and r²SCAN+rVV10's quantum vibrations of the atoms that the zero-point terms cover, with those under 50 cm⁻¹ raised to that. The spread is that of the methods with dispersion. It isn't the whole error, since tunnelling, other paths, anharmonic motion and the other atoms' entropy are left out. None is given where a barrier is too low for the theory, or from a molecule that the method binds by under 3kT. They haven't been checked against measurements, and aren't rates of growth or etching.", "tables": [{"of": "From the path's start over the saddle. The molecule can desorb instead, so this doesn't rank gases by how readily they react.", "rates": [{"celsius": 150, "log10_per_second": {"r²SCAN+rVV10": -26.9, "HSE06-D3(BJ)": -27.9, "rev-vdW-DF2": -23.1, "RPBE": null, "ωB97M-V": -25.7}, "spread_in_decades": 4.8}, {"celsius": 250, "log10_per_second": {"r²SCAN+rVV10": -19.1, "HSE06-D3(BJ)": -20.0, "rev-vdW-DF2": -16.1, "RPBE": null, "ωB97M-V": -18.2}, "spread_in_decades": 3.9}, {"celsius": 350, "log10_per_second": {"r²SCAN+rVV10": -13.9, "HSE06-D3(BJ)": -14.6, "rev-vdW-DF2": -11.3, "RPBE": null, "ωB97M-V": -13.1}, "spread_in_decades": 3.3}]}, {"of": "Backwards from the path's end over the saddle. The molecule can desorb instead, so this doesn't rank gases by how readily they react.", "rates": [{"celsius": 150, "log10_per_second": {"r²SCAN+rVV10": -3.1, "HSE06-D3(BJ)": -4.3, "rev-vdW-DF2": -3.1, "RPBE": null, "ωB97M-V": -3.6}, "spread_in_decades": 1.2}, {"celsius": 250, "log10_per_second": {"r²SCAN+rVV10": -0.2, "HSE06-D3(BJ)": -1.1, "rev-vdW-DF2": -0.1, "RPBE": null, "ωB97M-V": -0.5}, "spread_in_decades": 1.0}, {"celsius": 350, "log10_per_second": {"r²SCAN+rVV10": 1.8, "HSE06-D3(BJ)": 1.1, "rev-vdW-DF2": 1.9, "RPBE": null, "ωB97M-V": 1.6}, "spread_in_decades": 0.8}]}]}, "states": {"about": "All of these are r²SCAN+rVV10's, unless a key names another method. An atom's number is its place in the cell, and a bonded neighbour is any atom within about 1.3 times the sum of the covalent radii, which at a saddle can be a mere contact. Energies count from the surface before the step, with any arriving gas far away. An imaginary wavenumber is from DFT's curvature along a direction that the optimiser's model gave, so its size is a lower limit. Stiff vibrations are the harmonic ones above 1300 cm⁻¹, of the atoms around the reacting bonds alone. A slab's gap and edges are those of the whole thin slab at its k-points, surface states and underside included, so they aren't the material's own. Where a molecule has no bound empty level, its LUMO is a state of its box. The dipole is the whole cell's, and is positive where its positive end is on top.", "in_order": [{"state": "the surface before the step", "is": "a minimum", "lengths_Å": {"F120–Al104": 1.76}, "bonded_neighbours_Å": {"Al104": "F113 1.76, F116 1.76, F120 1.76, O79 1.92, O74 1.92, O73 1.92", "F120": "Al104 1.76, Al92 1.84"}, "bader_charges_e": {"Al104": 2.62, "F120": -0.89}, "gap_eV": {"r²SCAN+rVV10": 7.71, "HSE06-D3(BJ)": 8.7}, "band_edges_from_the_vacuum_eV": {"r²SCAN+rVV10": {"highest_filled": -9.32, "lowest_empty": -1.61}, "HSE06-D3(BJ)": {"highest_filled": -10.19, "lowest_empty": -1.5}}, "dipole_e_Å": -0.04}, {"state": "the arriving gas", "is": "a molecule of SiC₄H₁₂", "lengths_Å": {"Si127–C140": 1.87}, "stiff_vibrations_per_cm": [1454, 1455, 3019, 3096, 3097], "bonded_neighbours_Å": {"Si127": "C136 1.87, C140 1.87, C128 1.87, C132 1.87", "C140": "H141 1.09, H143 1.09, H142 1.09, Si127 1.87"}, "bader_charges_e": {"Si127": 2.94, "C140": -0.72}, "homo_lumo_gap_eV": {"r²SCAN+rVV10": 7.08, "HSE06-D3(BJ)": 7.36}}, {"state": "the path's start", "is": "a minimum", "energy_eV": -0.27, "lengths_Å": {"C140–Al104": 4.21, "Si127–F120": 3.89, "Si127–C140": 1.87, "F120–Al104": 1.76}, "stiff_vibrations_per_cm": [1449, 1453, 3021, 3095, 3110], "bonded_neighbours_Å": {"Al104": "F113 1.76, F116 1.76, F120 1.76, O74 1.92, O73 1.92, O79 1.92", "F120": "Al104 1.76, Al92 1.85", "Si127": "C132 1.87, C128 1.87, C136 1.87, C140 1.87", "C140": "H141 1.09, H142 1.09, H143 1.09, Si127 1.87"}, "bader_charges_e": {"Al104": 2.62, "F120": -0.89, "Si127": 2.94, "C140": -0.72, "sum over the atoms from the gas": 0.02}, "gap_eV": {"r²SCAN+rVV10": 5.61, "HSE06-D3(BJ)": 6.36}, "dipole_e_Å": -0.05}, {"state": "the saddle", "is": "a saddle", "energy_eV": 3.15, "lengths_Å": {"C140–Al104": 1.95, "Si127–F120": 2.27, "Si127–C140": 2.78, "F120–Al104": 1.7}, "angles_deg": {"Si127–C140–Al104": 79, "F120–Al104–C140": 109, "C140–Si127–F120": 72, "Al104–F120–Si127": 100}, "imaginary_wavenumber_per_cm": 200, "stiff_vibrations_per_cm": [1435, 1450, 2936, 3099, 3165], "bonded_neighbours_Å": {"Al104": "F113 1.69, F116 1.69, F120 1.70, C140 1.95", "F120": "Al104 1.70, Si127 2.27", "Si127": "C132 1.83, C136 1.84, C128 1.86, F120 2.27", "C140": "H142 1.09, H143 1.09, H141 1.11, Al104 1.95"}, "bader_charges_e": {"Al104": 2.58, "F120": -0.89, "Si127": 2.83, "C140": -0.8}, "gap_eV": {"r²SCAN+rVV10": 3.94, "HSE06-D3(BJ)": 5.06}, "dipole_e_Å": 1.87, "other_bonds_since_the_reactants": "O73–Al104, O74–Al104, O79–Al104 and Al92–F120 parted"}, {"state": "the path's end", "is": "a minimum", "energy_eV": 1.84, "lengths_Å": {"C140–Al104": 1.92, "Si127–F120": 1.7, "Si127–C140": 3.93, "F120–Al104": 1.92}, "stiff_vibrations_per_cm": [1446, 1454, 3028, 3098, 3110], "bonded_neighbours_Å": {"Al104": "F113 1.71, F116 1.73, F120 1.92, F122 2.10, C140 1.92", "F120": "Si127 1.70, Al104 1.92", "Si127": "F120 1.70, C132 1.84, C136 1.84, C128 1.85", "C140": "H142 1.09, H141 1.09, H143 1.09, Al104 1.92"}, "bader_charges_e": {"Al104": 2.55, "F120": -0.92, "Si127": 3.03, "C140": -0.74}, "gap_eV": {"r²SCAN+rVV10": 6.32, "HSE06-D3(BJ)": 7.08}, "dipole_e_Å": 1.43, "other_bonds_since_the_reactants": "Al104–F122 formed, and O73–Al104, O74–Al104, O79–Al104 and Al92–F120 parted"}, {"state": "the surface after the step", "is": "a minimum", "lengths_Å": {"C140–Al104": 1.91}, "stiff_vibrations_per_cm": [1444, 1447, 3027, 3102, 3110], "bonded_neighbours_Å": {"Al104": "F113 1.70, F116 1.73, F122 1.81, C140 1.91", "C140": "H142 1.09, H143 1.09, H141 1.09, Al104 1.91"}, "bader_charges_e": {"Al104": 2.54, "C140": -0.8}, "gap_eV": {"r²SCAN+rVV10": 6.56, "HSE06-D3(BJ)": 7.55}, "band_edges_from_the_vacuum_eV": {"r²SCAN+rVV10": {"highest_filled": -7.78, "lowest_empty": -1.22}, "HSE06-D3(BJ)": {"highest_filled": -8.68, "lowest_empty": -1.13}}, "dipole_e_Å": 0.68, "other_bonds_since_the_reactants": "Al104–F122 formed, and O73–Al104, O74–Al104, O79–Al104 and Al96–F122 parted"}, {"state": "the leaving gas", "is": "a molecule of SiC₃H₉F", "lengths_Å": {"Si127–F120": 1.61}, "bonded_neighbours_Å": {"F120": "Si127 1.61", "Si127": "F120 1.61, C128 1.86, C136 1.86, C132 1.86"}, "bader_charges_e": {"F120": -0.88, "Si127": 3.06}, "homo_lumo_gap_eV": {"r²SCAN+rVV10": 7.31, "HSE06-D3(BJ)": 7.63}}]}, "structures": {"about": "Positions in Å of the reacting groups and the atoms that hold them, with the vacuum along +z. The minima and saddles are r²SCAN+rVV10's. The slab is periodic in its plane, so two bonded atoms may be printed a cell apart.", "the path's start": "O73 1.11 0.96 10.24; O74 0.28 -1.44 10.24; O79 -1.39 0.48 10.24; Al92 -1.80 2.07 11.16; Al104 0.00 0.00 11.47; F113 1.52 -0.31 12.31; F116 -1.03 -1.15 12.31; F120 -0.49 1.47 12.31; F122 0.41 -3.20 12.31; Si127 -0.18 1.61 16.18; C128 0.06 1.77 18.03; H129 -0.63 1.13 18.58; H130 1.08 1.49 18.32; H131 -0.10 2.80 18.37; C132 1.03 2.73 15.29; H133 0.87 3.78 15.56; H134 2.06 2.47 15.54; H135 0.92 2.64 14.21; C136 -1.93 2.10 15.73; H137 -2.66 1.46 16.23; H138 -2.15 3.13 16.02; H139 -2.10 2.01 14.66; C140 0.12 -0.17 15.67; H141 -0.12 -0.33 14.62; H142 1.16 -0.46 15.82; H143 -0.51 -0.86 16.25", "the saddle": "O73 1.16 1.01 10.22; O74 0.29 -1.52 10.20; O79 -1.44 0.52 10.22; Al92 -1.83 2.04 10.98; Al104 0.12 -0.32 13.20; F113 1.60 -0.43 12.40; F116 -1.11 -1.16 12.39; F120 -0.34 1.31 13.25; F122 0.41 -3.17 12.32; Si127 -0.34 1.66 15.50; C128 -0.11 0.99 17.21; H129 -0.82 0.21 17.49; H130 0.90 0.66 17.43; H131 -0.32 1.86 17.86; C132 1.06 2.78 15.09; H133 1.36 3.31 16.00; H134 1.93 2.20 14.75; H135 0.82 3.48 14.29; C136 -2.12 2.01 15.22; H137 -2.65 1.10 14.94; H138 -2.55 2.37 16.15; H139 -2.28 2.73 14.42; C140 0.31 -1.00 15.02; H141 0.55 -1.99 14.59; H142 1.18 -0.75 15.63; H143 -0.55 -1.19 15.65", "the path's end": "O73 1.16 1.01 10.22; O74 0.30 -1.53 10.18; O79 -1.45 0.50 10.21; Al92 -1.83 2.03 10.95; Al104 0.46 -1.29 13.41; F113 1.60 -0.47 12.43; F116 -0.98 -1.23 12.46; F120 -0.12 0.36 14.21; F122 0.48 -3.10 12.33; Si127 -0.37 1.42 15.51; C128 -0.09 0.41 17.04; H129 -0.72 -0.48 17.06; H130 0.95 0.11 17.15; H131 -0.35 1.02 17.91; C132 0.90 2.73 15.25; H133 0.83 3.48 16.04; H134 1.90 2.31 15.27; H135 0.77 3.24 14.29; C136 -2.13 1.95 15.34; H137 -2.79 1.08 15.28; H138 -2.42 2.53 16.22; H139 -2.30 2.56 14.46; C140 1.00 -2.23 15.00; H141 1.61 -3.10 14.74; H142 1.60 -1.60 15.67; H143 0.15 -2.59 15.58"}, "notes_on_the_results": {"doubts": ["By the surface after the step, Al104 has lost 3 further bonds and risen 1.8 Å. So this path also pulls that atom from its site, and says little about the step at a more open one.", "This path leaves the surface 1.34 eV above its lowest form, so its reaction energy, and any rise to its products, overstate what the exchange has to cost."]}, "run_times": ["search for a molecule's low forms with the learned potential OrbMol-v2, 2 runs (14 to 17 atoms): 22 to 34 s each on 8 vCPUs (AMD EPYC).", "search for the step's paths with the learned potential PET-MAD and D3(BJ) (143 atoms): 7,878 s on 16 vCPUs (AMD EPYC).", "r²SCAN+rVV10 relaxation, with the learned potential PET-MAD choosing the steps, 5 runs (126 to 143 atoms): 31 to 160 s each on 16 vCPUs (AMD EPYC, Intel Xeon).", "r²SCAN+rVV10 single point, with a search for lower electronic states, 8 runs (126 to 143 atoms): 44 to 94 s each on 16 vCPUs (AMD EPYC, Intel Xeon).", "r²SCAN+rVV10 relaxation of a molecule in the DFT code, with the learned potential PET-MAD choosing the steps, 3 runs (14 to 17 atoms): 24 to 36 s each on 8 vCPUs (AMD EPYC).", "r²SCAN+rVV10 single point of a molecule in the DFT code, with a search for lower electronic states, 5 runs (14 to 17 atoms): 28 to 65 s each on 8 vCPUs (AMD EPYC).", "r²SCAN+rVV10 search for saddles and their ends in the DFT code, with the learned potential PET-MAD choosing the steps (143 atoms): 1,000 s on 16 vCPUs (AMD EPYC).", "rev-vdW-DF2 single point of a molecule in the DFT code, with a search for lower electronic states, 4 runs (14 to 17 atoms): 20 to 41 s each on 8 vCPUs (AMD EPYC).", "RPBE single point of a molecule in the DFT code, with a search for lower electronic states, 4 runs (14 to 17 atoms): 11 to 24 s each on 8 vCPUs (AMD EPYC).", "HSE06-D3(BJ) single point of a molecule in the DFT code, with a search for lower electronic states, 3 runs (14 to 17 atoms): 30 to 38 s each on 8 vCPUs (AMD EPYC).", "ωB97M-V single point of a molecule in the DFT code, with a search for lower electronic states, 2 runs (14 to 17 atoms): 81 to 92 s each on 8 vCPUs (AMD EPYC).", "rev-vdW-DF2 single point, with a search for lower electronic states, 2 runs (126 to 129 atoms): 33 to 68 s each on 16 vCPUs (AMD EPYC).", "RPBE single point, with a search for lower electronic states, 2 runs (126 to 129 atoms): 27 to 38 s each on 16 vCPUs (AMD EPYC).", "HSE06-D3(BJ) single point, with a search for lower electronic states, 2 runs (126 to 129 atoms): 12 to 13 s each on one H200.", "ωB97M-V single point, with a search for lower electronic states, 2 runs (126 to 129 atoms): 25 to 27 s each on one H200.", "rev-vdW-DF2 single points on 4 structures in the DFT code, with a search for lower electronic states (143 atoms): 234 s on 16 vCPUs (Intel Xeon).", "RPBE single points on 4 structures in the DFT code, with a search for lower electronic states (143 atoms): 170 s on 16 vCPUs (AMD EPYC).", "HSE06-D3(BJ) single points on 4 structures in the DFT code, with a search for lower electronic states (143 atoms): 51 s on one H200.", "ωB97M-V single points on 4 structures in the DFT code, with a search for lower electronic states (143 atoms): 95 s on one H200.", "r²SCAN+rVV10 force constants by finite differences in the DFT code, 5 runs (126 to 143 atoms): 499 to 1,837 s each on 16 vCPUs (AMD EPYC, Intel Xeon).", "r²SCAN+rVV10 force constants by finite differences in the DFT code, 2 runs (14 to 17 atoms): 160 to 207 s each on 8 vCPUs (AMD EPYC).", "search for bound states with the learned potential PET-MAD and D3(BJ) (143 atoms): 448 s on 16 vCPUs (Intel Xeon).", "search for low forms with the learned potential PET-MAD and D3(BJ) (129 atoms): 1,367 s on 16 vCPUs (AMD EPYC).", "r²SCAN+rVV10 relaxation of a molecule in the DFT code, with the learned potential OrbMol-v2 choosing the steps, 2 runs (14 to 17 atoms): 19 to 21 s each on 16 vCPUs (AMD EPYC).", "HSE06-D3(BJ) single point of a molecule in the DFT code, with a search for lower electronic states (17 atoms): 10 s on one H200.", "ωB97M-V single point of a molecule in the DFT code, with a search for lower electronic states, 2 runs (14 to 17 atoms): 18 s each on one H200.", "a run of the DFT code that needed more memory (14 atoms): 55 s on 8 vCPUs (AMD EPYC)."]}